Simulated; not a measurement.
{"formula": "ThI3Cl", "space_group": "C2/m", "property": "one free layer's structure and bands, and the energy to peel it off the crystal", "method": {"name": "r²SCAN+rVV10, with HSE06 for the gap that is marked so", "program": "dft", "known_error": "In our tests its exfoliation energies lay within the wide scatter of measurements for three crystals and 35% under the one measurement for a fourth, the gaps of 11 monolayers were on average a fifth narrower than tunnelling spectra give on a substrate (which itself narrows them), and the ionisation energies of three dichalcogenides were within 0.15 eV of the usual values on a substrate, so that with the narrow gaps their affinities came out 0.4 to 0.6 eV too large, while wide-gap BN's ionisation energy was 1.5 eV too small. Those tests were all without HSE06."}, "notes": ["Here k is in the reciprocal vectors of the layer's cell.", "The layer's other figures leave out spin–orbit coupling.", "The shortest contact between the crystal's layers is I–Cl.", "The layer was relaxed with about 14 Å of vacuum between its images, keeping its symmetry, and wasn't tested for distortions or unstable vibrations. Its cell is converged to about 0.3% by its stress, with any steps made between relaxations in fixed cells.", "The space group and the ground state are the bulk crystal's, as are the sizes of the errors in the later notes, though their warnings about the method hold for the layer too.", "The remaining notes are on the crystal's structure and ground state.", "The gap of a halide in r²SCAN+rVV10 is typically 25 to 35% too narrow, by our tests.", "With spin–orbit coupling a gap in r²SCAN+rVV10 is usually too narrow, so it needn't be nearer the real one than the gap without."], "caution": "Some of these results are doubtful; see the notes after them.", "values": {"exfoliation_energy_meV_per_Å2": 9.4, "exfoliation_energy_meV_per_atom": 52, "layer_band_gap_eV": 2.82, "layer_gap_is_direct": null, "layer_least_direct_gap_eV": 2.89, "layer_least_direct_gap_at": "a point near k = (0.11, −0.11)", "layer_band_gap_hse06_eV": 3.59, "layer_band_gap_with_spin_orbit_eV": 2.67, "layer_ionisation_energy_eV": 6.69, "layer_electron_affinity_eV": 3.87, "layer_magnetic_order": "none", "layer_thickness_between_outermost_nuclei_Å": 5.75, "layer_strain_when_freed_percent": {"least": -0.4, "greatest": 0.2}, "layer_spacing_in_the_crystal_Å": 7.59, "shortest_contact_between_layers_Å": 3.91}, "structure": {"free_layer": {"layer_group_in_its_standard_setting": "c2/m11", "cell": {"a": 7.481, "b": 7.481, "gamma": 98.98}, "columns": ["element", "x", "y", "height_Å"], "atoms": [["Th", 0.3057, 0.6943, -0.464], ["Th", 0.6943, 0.3057, 0.464], ["I", 0.1567, 0.8433, -2.875], ["I", 0.0488, 0.3314, -1.325], ["I", 0.6686, 0.9512, -1.325], ["I", 0.3314, 0.0488, 1.325], ["I", 0.9512, 0.6686, 1.325], ["I", 0.8433, 0.1567, 2.875], ["Cl", 0.534, 0.466, -1.646], ["Cl", 0.466, 0.534, 1.646]], "relaxed_in": "r²SCAN+rVV10"}, "bulk_crystal": {"cell": {"a": 11.418, "b": 9.696, "c": 7.701, "beta": 99.55}, "sites": [["Th", "4i", 0.1874, 0, 0.4428], ["I", "4i", 0.3069, 0, 0.1312], ["I", "8j", 0.1216, 0.3088, 0.3247], ["Cl", "4i", 0.0565, 0, 0.7176]], "relaxed_in": "r²SCAN+rVV10", "starting_structure": "a calculated one, made by putting other elements into a structure from the Materials Project or the Crystallography Open Database and relaxing it with the learned potential PET-OMat"}}, "ground_state": {"method": "r²SCAN+rVV10", "program": "dft", "energy_above_hull_meV_per_atom": 59, "magnetic_order": "none"}, "notes_on_the_results": {"notes": ["The layer's gap comes out indirect, with its valence top at a point near k = (0.11, −0.11) and its conduction bottom at k = (0.5, −0.5), but by under 0.1 eV, too little for the method to settle.", "In HSE06, by the DFT code, at the same positions and without spin–orbit coupling, the layer's gap is 3.59 eV, indirect by 0.11 eV. The crystal's gap in HSE06 is 3.41 eV.", "In the DFT code's r²SCAN+rVV10, the layer's gap is 2.67 eV with spin–orbit coupling and 2.82 eV without.", "The remaining notes are on the crystal's structure and ground state.", "The crystal lies 59 meV per atom above another structure of this formula, one from our own calculations in space group P2_1/c."]}, "run_times": {"this_property": ["r²SCAN+rVV10 single point, 9 runs (10 atoms): from 17 s (36 k-points) to 33 s (9 k-points, cell with vacuum) on 4 vCPUs (Intel Xeon), summing to 3.6 min.", "r²SCAN+rVV10 relaxation in a fixed cell, 4 runs (10 atoms, 9 k-points, cell with vacuum): from 14 s (4 steps) to 19 s (5 steps) on 16 vCPUs (Intel Xeon), summing to 63 s.", "r²SCAN+rVV10 single point with band energies, 4 runs (10 atoms, 9 k-points, cell with vacuum): from 21 s (bands at 42 k-points) to 29 s (bands at 21 k-points) on 16 vCPUs (Intel Xeon), summing to 1.7 min.", "HSE06 single point with band energies (10 atoms, 9 k-points, bands at 3 k-points, cell with vacuum): 58 s on 32 vCPUs (Intel Xeon).", "HSE06 single point with band energies (10 atoms, 3×3×3 k-mesh, bands at 6 k-points): 54 s on 16 vCPUs (Intel Xeon).", "r²SCAN+rVV10+SOC single point with band energies, 2 runs (10 atoms, 9 k-points, cell with vacuum): 35 s (bands at 12 k-points) and 40 s (with a search for the band edges over many further k-points) on 16 vCPUs (Intel Xeon).", "Together these used 2.1 vCPU-hours."]}}